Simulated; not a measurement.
{"formula": "Sr3NbAs3O", "space_group": "Pnma", "property": "band gap under pressure", "method": {"name": "r²SCAN+rVV10, from cells of slightly less and more volume with the shape and atoms relaxed, at 0 K", "program": "dft", "known_error": "In our tests of r²SCAN on nine mostly stiff crystals without moments, the gap's dE/d ln V was on average 1.0 eV from the measured one and its dE/dP 7 meV per GPa, though a soft crystal's error per GPa can be many times that."}, "notes": ["The remaining notes are on the crystal's structure and ground state.", "The gap in r²SCAN+rVV10 is typically 20 to 30% too narrow, by our tests."], "caution": "Some of these results are doubtful; see the notes after them.", "values": {"gap_slope_with_pressure_meV_per_GPa": -15.2, "gap_slope_with_log_volume_eV": 0.74, "least_direct_gap_slope_with_log_volume_eV": 0.75, "hydrostatic_bulk_modulus_GPa": 48.5}, "structure": {"cell": {"a": 6.394, "b": 10.693, "c": 12.931}, "sites": [["Sr", "4c", 0.2314, 0.25, 0.1282], ["Sr", "8d", 0.2472, 0.5438, 0.3718], ["Nb", "4c", 0.1572, 0.25, 0.5491], ["As", "4c", 0.2358, 0.25, 0.3642], ["As", "8d", 0.2379, 0.5477, 0.1236], ["O", "4c", 0.3631, 0.25, 0.9453]], "relaxed_in": "r²SCAN+rVV10", "starting_structure": "a guess, made by putting other elements into another crystal's structure, and relaxing or resizing it with learned potentials"}, "ground_state": {"method": "r²SCAN+rVV10", "program": "dft", "energy_above_hull_meV_per_atom": 0, "band_gap_eV": 1.45, "magnetic_order": "none"}, "notes_on_the_results": {"notes": ["With 2% less and more volume (steps of 0.02 in ln V), and the shape and atoms relaxed, the pressure changes by +1.01 and −0.93 GPa, which is a bulk modulus of 48.5 GPa. Each 1% of volume changes a by 0.35%, b by 0.24% and c by 0.41%.", "The r²SCAN+rVV10 gap changes by −15 meV when squeezed and by +14 meV when stretched, so dE/d ln V is 0.74 eV and dE/dP is −15.2 meV per GPa.", "The least direct gap changes by −16 meV when squeezed and by +14 meV when stretched, so its dE/d ln V is 0.75 eV and its dE/dP is −15.5 meV per GPa.", "A slope of under 1 eV in the volume is within the method's error, so even its sign is unsure."]}, "run_times": {"this_property": ["r²SCAN+rVV10 relaxation in a fixed cell, 6 runs (32 atoms, 54 k-points): from 28 s (1 step) to 54 s (5 steps) on 16 vCPUs, summing to 3.9 min.", "r²SCAN+rVV10 single point with band energies, 3 runs (32 atoms, 12 k-points): from 19 s (bands at 24 k-points) to 25 s (bands at 23 k-points) on 16 vCPUs, summing to 66 s.", "Together these used 79 vCPU-minutes."]}}